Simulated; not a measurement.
{"formula": "Th(HSO4)2(SO4)", "space_group": "P-1", "property": "spin–orbit splittings at the band edges", "method": {"name": "r²SCAN with spin–orbit coupling", "program": "dft", "known_error": "In our tests on 11 semiconductors with no atom heavier than tellurium, r²SCAN's split-off energies were typically 5% under the measured ones (in Carrier and Wei, arXiv:cond-mat/0403409), while its gaps are usually too narrow, and its spin splittings have had only one test against measurement (Sakano et al., arXiv:1205.3005)."}, "notes": ["The bands, and so the gap, were made self-consistent with spin–orbit coupling, with no atom moved.", "The crystal has an inversion, which with time reversal keeps every level twofold, so no band's spins are split.", "Coordinates of k are in the reciprocal axes of the conventional cell.", "The remaining notes are on the crystal's structure and ground state.", "The gap in r²SCAN is typically 20 to 30% too narrow, by our tests.", "With spin–orbit coupling a gap in r²SCAN is usually too narrow, so it needn't be nearer the real one than the gap without."], "values": {"r²SCAN_gap_without_the_coupling_eV": 5.18, "r²SCAN_gap_with_the_coupling_eV": 5.08, "valence_top_at": "Γ", "conduction_bottom_at": "zone-boundary point k = (0, 0.5, 0)", "valence_spin_splitting_meV": 0, "valence_spin_splitting_coefficient_α_eV_Å": 0, "conduction_spin_splitting_meV": 0, "conduction_spin_splitting_coefficient_α_eV_Å": 0}, "structure": {"cell": {"a": 5.785, "b": 9.04, "c": 9.58, "alpha": 65.08, "beta": 87.75, "gamma": 88.82}, "sites": [["Th", "2i", 0.2461, 0.3244, 0.3239], ["H", "2i", 0.1313, 0.7747, 0.0935], ["H", "2i", 0.4503, 0.1785, 0.7717], ["S", "2i", 0.2501, 0.398, 0.6881], ["S", "2i", 0.2546, 0.6951, 0.925], ["S", "2i", 0.2632, 0.8765, 0.4084], ["O", "2i", 0.0168, 0.4292, 0.7357], ["O", "2i", 0.0593, 0.7109, 0.8282], ["O", "2i", 0.0722, 0.7675, 0.4995], ["O", "2i", 0.1974, 0.0448, 0.379], ["O", "2i", 0.2205, 0.8207, 0.9958], ["O", "2i", 0.286, 0.2155, 0.7887], ["O", "2i", 0.2698, 0.5329, 0.049], ["O", "2i", 0.2691, 0.4294, 0.5261], ["O", "2i", 0.3054, 0.8594, 0.2646], ["O", "2i", 0.4242, 0.4888, 0.7267], ["O", "2i", 0.4682, 0.7499, 0.8328], ["O", "2i", 0.4748, 0.8301, 0.5003]], "relaxed_in": "r²SCAN", "starting_structure": "a calculated one from the Materials Project"}, "ground_state": {"method": "r²SCAN", "program": "dft", "energy_above_hull_meV_per_atom": 0, "magnetic_order": "none"}, "notes_on_the_results": {"notes": ["Without the coupling, the conduction edge at the zone-boundary point k = (0, 0.5, 0) has three levels within 69 meV. With it, the second pair of levels there lies 67 meV higher than the first, and the third 94 meV higher. The closest fit to one threefold level has a split-off energy of 57 meV. That doesn't count as a value, since they may be unrelated f levels of Th.", "Without the coupling, the valence edge isn't a threefold level that lies clear of the other bands, so it gets no split-off energy."]}, "run_times": {"this_property": ["r²SCAN+SOC single point with band energies (36 atoms, 24 k-points, with a search for the band edges over many further k-points): 44 s on 16 vCPUs (AMD EPYC)."]}}